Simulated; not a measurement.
{"formula": "Y3NiAlS7", "space_group": "P6_3", "property": "band gap", "method": {"name": "HSE06, without phonons or spin–orbit coupling", "program": "dft", "known_error": "In our tests on 44 magnetic insulators of 3d metals, HSE06 missed the measured gap, mostly an edge of absorption, by 0.7 eV on average, and was usually too wide."}, "notes": ["HSE06's band edges were sought on its k-mesh, at points where the ground state's bands lie at or near their edges, and where its own levels pointed to a narrower gap. So a place that symmetry doesn't fix is usually taken from those bands, and is only rough.", "HSE06 can open a false gap in a magnetic chalcogenide, pnictide or intermetallic compound of V, Cr, Fe, Co or Ni that is really a metal, or make a real gap far too wide: in one of our tests three times the measured one.", "Excitations within a partly filled d shell can absorb light far below this gap.", "Coordinates of k are in the reciprocal axes of the conventional cell.", "The remaining notes are on the crystal's structure and ground state.", "r²SCAN can choose the wrong magnetic order, or give one to a crystal that really has none."], "structure": {"cell": {"a": 9.578, "c": 6.148}, "sites": [["Y", "6c", 0.1545, 0.3769, 0], ["Ni", "2a", 0, 0, 0.3337], ["Al", "2b", "1/3", "2/3", 0.4258], ["S", "2b", "1/3", "2/3", 0.7883], ["S", "6c", 0.0907, 0.5694, 0.2717], ["S", "6c", 0.1003, 0.2314, 0.5945]], "relaxed_in": "r²SCAN", "starting_structure": "a calculated one from the Materials Project"}, "values": {"band_gap_eV": 2.92, "gap_type": "indirect", "valence_top_at": "near k = (0, 0, 0.25)", "conduction_bottom_at": "L", "least_direct_gap_eV": 3.02, "least_direct_gap_at": "near k = (0.2, 0.07, 0.29)"}, "ground_state": {"method": "r²SCAN", "program": "dft", "energy_above_hull_meV_per_atom": 4, "band_gap_eV": 1.63, "magnetic_order": "antiferromagnetic"}, "run_times": {"this_property": ["HSE06 single point with band energies (24 atoms, 36 k-points, bands at 3 k-points, spin-polarised): 2.7 min on 16 vCPUs (AMD EPYC)."]}}